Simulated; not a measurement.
{"formula": "Tl2CdSiS4", "space_group": "I-42m", "property": "spin–orbit splittings at the band edges", "method": {"name": "r²SCAN with spin–orbit coupling", "program": "dft", "known_error": "In our tests on 11 semiconductors with no atom heavier than tellurium, r²SCAN's split-off energies were typically 5% under the measured ones (in Carrier and Wei, arXiv:cond-mat/0403409), while its gaps are usually too narrow, and its spin splittings have had only one test against measurement (Sakano et al., arXiv:1205.3005)."}, "notes": ["The bands, and so the gap, were made self-consistent with spin–orbit coupling, with no atom moved.", "Coordinates of k are in the reciprocal axes of the conventional cell.", "The remaining notes are on the crystal's structure and ground state.", "The gap in r²SCAN+rVV10 is typically 20 to 30% too narrow, by our tests.", "With spin–orbit coupling a gap in r²SCAN+rVV10 is usually too narrow, so it needn't be nearer the real one than the gap without."], "values": {"r²SCAN_gap_without_the_coupling_eV": 1.36, "r²SCAN_gap_with_the_coupling_eV": 1.13, "valence_top_at": "near k = (0, 0, 0.78)", "conduction_bottom_at": "near k = (0.98, 0.01, 0)", "valence_spin_splitting_meV": 0, "conduction_spin_splitting_meV": 5, "conduction_spin_splitting_coefficient_α_eV_Å": 0.16}, "structure": {"cell": {"a": 7.723, "c": 6.455}, "sites": [["Tl", "4c", 0, 0.5, 0], ["Cd", "2a", 0, 0, 0], ["Si", "2b", 0, 0, 0.5], ["S", "8i", 0.1563, 0.1563, 0.2975]], "relaxed_in": "r²SCAN+rVV10", "starting_structure": "a calculated one, made by putting other elements into a structure from the Materials Project or the Crystallography Open Database and relaxing it with the learned potential PET-OMat"}, "ground_state": {"method": "r²SCAN+rVV10", "program": "dft", "energy_above_hull_meV_per_atom": 14, "magnetic_order": "none"}, "notes_on_the_results": {"notes": ["Without the coupling, neither edge is a threefold level that lies clear of the other bands, so no split-off energy is given.", "Spins at the valence edge: the band's two branches lie within 1 meV of each other. The edge is a valley away from the k-points at which time reversal makes them meet, so it has no linear coefficient.", "Spins at the conduction edge: the band's two branches lie 4.8 meV apart. The edge lies 0.015 Å⁻¹ from the zone-boundary point k = (1, 0, 0), where time reversal makes them meet, and 1.1 meV lower than the band there. Near that point they part by 2αk, with a linear coefficient α of 0.16 eV Å across [0 0 1] and next to nothing along it. The spins turn the opposite way to k as k goes round the point, in Dresselhaus's pattern. Their component along any one axis makes up at most 50% of their squared length, with each direction of k weighted by its splitting squared. Rashba's pattern makes up 0% of the spins' squared length, with the same weights."]}, "run_times": {"this_property": ["r²SCAN single point, 2 runs (8 atoms): 7 s (45 k-points) and 17 s (192 k-points) on 4 vCPUs (Intel Xeon Platinum 8259CL).", "r²SCAN single point with band energies, 2 runs (8 atoms, 45 k-points): 6 s (bands at 9 k-points) and 12 s (bands at 37 k-points) on 4 vCPUs.", "r²SCAN+SOC single point with band energies (8 atoms, 45 k-points, with a search for the band edges over many further k-points): 9 s on 16 vCPUs (AMD EPYC).", "Together these used 5.2 vCPU-minutes."]}}